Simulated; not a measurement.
{"what": "Modifying a surface, as before an etch: added HF, on Si(100)-(2×1), with one H on each dimer atom", "coverage": "6 HF molecules in the cell, which is 5.1 per nm², or 3/4 for each (1×1) cell of the unreconstructed face", "series": "The coverage changes, through 1, 2, 3, 4 and 6 in the cell.", "method": "Plane-wave PAW DFT in our DFT code, with a smooth cutoff centred on 570 eV, a Γ-centred 3×3 mesh, a dipole correction, and Gaussian smearing of 0.02 eV, extrapolated to zero. Slabs and gases were relaxed in r²SCAN+rVV10. RPBE, rev-vdW-DF2 and HSE06 are single points on the r²SCAN+rVV10 structures and lattice, and of those only rev-vdW-DF2 has dispersion. The cell keeps the untreated lattice, so a modified layer can be strained. Energies have no zero-point, thermal or spin–orbit terms, and none is a barrier. Each slab's energy had a search for lower electronic states, spin-polarised ones included (a lighter one in HSE06). Each gas is the lowest of a few shapes, in each functional's own lowest spin, which needn't be the measured ground state.", "starting_surface": "H₂₄Si₅₆, over 118.2 Å². The slab was cut from the bulk crystal, with 7 atomic layers and an H-capped back. The lowest 2 layers and their H are held. This is the flat monohydride, whereas a wafer that was last cleaned in HF is rougher and richer in H.", "search": "Basin hopping with short anneals, on the learned potentials PET-MAD-XS and PET-MAD-S (1.6), which have no spin, tried 10,684 structures, with the added atoms on the surface, in its bonds and beneath it. From the lowest, 400 more were tried on another learned potential. The lowest structures on like materials, at a neighbouring coverage (after a further search) and with other added elements were also tried here, first on a learned potential. The structure shown was missed by this coverage's own search, and made from the lowest with another element in the added one's place. The surface's own atoms could move, but none was added or lost. A structure didn't count if a molecule had come off (but for a hydride that hydrogen bonds hold), if two like added atoms had bonded, if one lay among the held atoms, or if it stood over 6 Å above the starting top. DFT calculated 21 of them and relaxed 13, with PET-MAD-S choosing the optimiser's steps. The lowest in this cell needn't be the real surface's form, nor one that it can reach.", "known_errors": "This kind's check against measurements passed for structures, and missed for energies and levels. In r²SCAN+rVV10, 25 bond lengths of adatoms on metals, Si and Ge were off by a mean 1.3% (0.03 Å), and the commonest site was right in all 30 layers, though for I on Ni(100) the lowest structure was a rebuilt one, and not the measured overlayer. It overbound H, O, Cl and I on metals by a mean 12% of the bond to the free atom (0.41 eV in 14 cases, against a mark of 8%), and by 28% in the four with a halogen. On those 14, rev-vdW-DF2 erred by 12% and RPBE by 5%. They take the lowest calculated coverage, which can be below the measured one. In r²SCAN+rVV10, eight changes of a work function, ionisation energy or electron affinity were off by a mean 38% (0.51 eV, against a mark of 25%), and 11 of 12 measured signs were right. The largest error was 87% (2.6 eV), for O on diamond, where the search found a rebuilt layer that the real surface needn't have. No binding energy was checked on a semiconductor. Against nine measured enthalpies of reactions among main-group gases, the bare electronic energies were off by a mean 2% (0.16 eV) in r²SCAN+rVV10, 8% in RPBE, 5% in rev-vdW-DF2 and 2% in HSE06. Against four of tungsten's fluorides, which also lack spin–orbit coupling, r²SCAN+rVV10 overbound by a mean 7% (0.9 eV). Removal energies haven't been checked against measurements, and aren't etch rates. They can jump by several eV between coverages, with how well the hole heals. Of about 1,600 whose remaining atoms another calculation also reached, a fifth were over 10% lower with the rest in its lowest known form. RPBE's removal energies can be far below the others'. In one test each on Si, TiN and HfO₂, relaxing the slabs in RPBE at its own volume raised them by 1, 5 and 19% (up to 0.65 eV), which closed under a fifth of that difference. A second search, twice as hard and from another seed, ended over 0.05 eV a cell above or below the first in 3 of 78 plain overlayers, and in 33 of 76 rebuilt layers. Those 33 differed by a median 3% of the mean reaction energy (0.04 eV), and four by over 10%. On the same structures and one k-point, VASP differed from our DFT code by a mean 0.7% in both 173 reaction energies (0.01 eV) and 100 removal energies (0.03 eV). Lower structures can still have been missed. A rebuilt layer's shift of levels depends on the structure that its search ended in, which all the methods share. In 76 such layers a second search moved it by a mean 22% (0.24 eV) in r²SCAN+rVV10, and by up to 2 eV, with a change of sign. It moved 78 plain overlayers' shifts by a mean 4%, and seven of those by 0.05 to 0.5 eV.", "lowest_structure_in_r²SCAN+rVV10": "Back bonds broken in the cell: 7. Added atoms that lie beneath a neighbour: 0. Atoms other than H, N, O, S and halogens that lie over 1.2 Å from the starting places that they best match: 3 Si (up to 3.2 Å; 2 lifted by over 1.5 Å, and at most 2.1). Still whole: 0 of the 6 HF. New bonds among the surface's own atoms: 1 Si–Si.", "reaction_energies_eV (negative is downhill)": [{"reaction": "HF(g) → HF(surface, split or whole)", "mean_from_the_starting_surface": {"r²SCAN+rVV10": -1.43, "RPBE": -1.0, "rev-vdW-DF2": -1.3, "HSE06": -1.19}, "methods_on_its_sign": "they agree", "mean_from_4_to_6_in_the_cell": {"r²SCAN+rVV10": -1.54, "RPBE": -1.19, "rev-vdW-DF2": -1.41, "HSE06": -1.33}}], "taking_off_an_atom": {"about": "The energy to take one atom of the surface into the gas, alone or with ligands from within 5 Å. PET-MAD-S ranked up to 12 unlike atoms that have enough within that reach, mostly with only their own and the nearest others, and DFT relaxed what the easiest of those left behind. That had no further search, so each value is an upper bound on its reaction's energy in this cell. A lone atom was taken from a modified site. Bonds and moves are net changes, since a like atom can drop into the hole. Only these products were tried.", "from_this_surface": [{"leaves_as": "SiF₃(g)", "its_unpaired_electrons_in_r²SCAN+rVV10": 1, "energy_eV": {"r²SCAN+rVV10": 3.24, "RPBE": 2.63, "rev-vdW-DF2": 3.18, "HSE06": 3.04}, "methods_on_the_sign": "they agree", "bonds_cut": {"Si–Si": 1}, "its_ligands": "It had 3 of its 3 ligands already.", "atoms_tried": 7, "largest_move_of_the_rest_Å": 0.81}, {"leaves_as": "SiF₂(g)", "its_unpaired_electrons_in_r²SCAN+rVV10": 0, "energy_eV": {"r²SCAN+rVV10": 2.19, "RPBE": 1.47, "rev-vdW-DF2": 1.8, "HSE06": 1.87}, "methods_on_the_sign": "they agree", "bonds_cut": {"Si–Si": 1, "Si–F": 1}, "net_bonds_gained_by_the_rest": {"Si–F": 1}, "its_ligands": "It had 2 of its 2 ligands already.", "atoms_tried": 11, "largest_move_of_the_rest_Å": 1.55}, {"leaves_as": "SiF₄(g)", "its_unpaired_electrons_in_r²SCAN+rVV10": 0, "energy_eV": {"r²SCAN+rVV10": 2.51, "RPBE": 1.99, "rev-vdW-DF2": 2.52, "HSE06": 2.31}, "methods_on_the_sign": "they agree", "bonds_cut": {"Si–Si": 1, "Si–F": 1}, "its_ligands": "It had 3 of its 4 ligands, and took 1 from other atoms.", "atoms_tried": 1, "largest_move_of_the_rest_Å": 1.68, "with_the_rest_in_its_lowest_known_form": {"about": "Another calculation reached a lower structure of the remaining atoms, by taking SiF₄ off the surface with added HF (6 in the cell), in another structure of that surface. Getting there from this one may take several hops, which weren't calculated.", "energy_eV": {"r²SCAN+rVV10": 1.24, "RPBE": 0.33, "rev-vdW-DF2": 1.16, "HSE06": 0.82}}}], "from_the_starting_surface": [{"leaves_as": "SiH(g)", "its_unpaired_electrons_in_r²SCAN+rVV10": 1, "energy_eV": {"r²SCAN+rVV10": 6.92, "RPBE": 6.04, "rev-vdW-DF2": 6.48, "HSE06": 6.86}, "methods_on_the_sign": "they agree", "bonds_cut": {"Si–Si": 3}, "its_ligands": "It had 1 of its 1 ligand already.", "atoms_tried": 3, "largest_move_of_the_rest_Å": 1.04, "with_the_rest_in_its_lowest_known_form": {"about": "Another calculation reached a lower structure of the remaining atoms, by taking SiI off the surface with H replaced by I (1 in the cell). Getting there from this one may take several hops, which weren't calculated.", "energy_eV": {"r²SCAN+rVV10": 6.76, "RPBE": 5.9, "rev-vdW-DF2": 6.31, "HSE06": 6.73}}}]}, "the_modified_layer": {"about": "All in r²SCAN+rVV10, as means over each group. For the surface's own atoms, two numbers are the values before and after the modification. Bonds are judged by distance. A back bond joins two of the starting surface's atoms, other than H and terminal groups, and counts as broken once it's 25% longer or another atom has gone into it. ICOHP (more negative for a stronger covalent bond, and not a bond energy) and the bond order ICOBI come from our DFT code's own, still provisional projection, and compare only between bonds of the same elements. Bader's charges are left out where their basins are in doubt. Löwdin's depend on the projection, and show only trends.", "added_atoms": [{"atoms": "6 F, bonded to 1 Si", "height_over_those_Å": 0.52, "Bader_charge_e": -0.87, "Löwdin_charge_e": -0.47, "F–Si": {"length_Å": 1.581, "ICOHP_eV": -8.7, "ICOBI": 0.68}}, {"atoms": "6 H, bonded to 1 Si", "height_over_those_Å": 0.69, "Bader_charge_e": -0.67, "Löwdin_charge_e": -0.07, "H–Si": {"length_Å": 1.49, "ICOHP_eV": -6.07, "ICOBI": 0.93}}], "lowest_and_highest_added_atom_over_the_starting_top_Å": [-1.77, 1.71], "mean_distance_to_the_nearest_like_added_atom_Å": {"H": 2.92, "F": 2.53}, "the_surface's_atoms": [{"atoms": "2 lifted Si, bonded to 3 F of the added atoms", "rise_Å": 2.03, "Bader_charge_e": [0.68, 2.12], "change_of_Löwdin_charge_e": 1.56, "back_bonds_an_atom": {"before": 3.0, "kept": 1.0, "broken": 2.0}, "kept_back_bonds": {"to": "Si", "length_Å": [2.408, 2.326], "ICOHP_eV": [-5.06, -6.19], "ICOBI": [0.921, 0.887]}}, {"atoms": "6 Si, bonded to 1 H of the added atoms", "rise_Å": 0.2, "Bader_charge_e": [0.45, 1.29], "change_of_Löwdin_charge_e": 0.15, "back_bonds_an_atom": {"before": 3.3, "kept": 2.0, "broken": 1.3, "new": {"Si": 0.2}}, "kept_back_bonds": {"to": "Si", "length_Å": [2.359, 2.35], "ICOHP_eV": [-5.46, -5.56], "ICOBI": [0.933, 0.951]}}], "broken_back_bonds_in_the_cell": 7}, "levels_eV": {"about": "The edges are the highest filled and lowest empty levels on the mesh, from the vacuum over the top face. The whole slab's are often states of its untreated back, so the upper half's take only levels with a third or more of their weight above about the starting slab's middle, and can jump by 1 eV or more as a level crosses that share. They are a thin slab's, which may be surface states, and aren't the bulk's ionisation energy or electron affinity.", "edges": {"r²SCAN+rVV10": {"before": {"whole_slab": [-5.22, -3.77], "upper_half": [-5.22, -3.77]}, "after": {"whole_slab": [-6.01, -4.34], "upper_half": [-6.01, -4.34]}}, "HSE06": {"before": {"whole_slab": [-5.46, -3.59], "upper_half": [-5.46, -3.59]}, "after": {"whole_slab": [-6.3, -4.2], "upper_half": [-6.3, -4.2]}}}, "rise_of_the_vacuum_level_over_the_held_atoms'_potential": {"r²SCAN+rVV10": 0.75, "RPBE": 0.71, "rev-vdW-DF2": 0.73, "HSE06": 0.8}}, "other_structures": {"others_that_r²SCAN+rVV10_relaxed_to_within_0.01_to_0.2_eV_a_cell": 1, "some_with_other_sites_or_bonds (which needn't be the next lowest)": [{"r²SCAN+rVV10_energy_above_this_one_eV_a_cell": 0.17, "added_atoms": "6 F bonded to 1 Si; 6 H bonded to 1 Si. Broken bonds of the surface's own: 9. New ones: 3."}]}, "structure": {"about": "Relaxed in r²SCAN+rVV10, in Cartesian Å, and without its 48 deepest atoms.", "cell": [[10.872, 0.0, 0.0], [0.0, 10.872, 0.0], [0.0, 0.0, 30.0]], "added": ["F 3.89 5.39 14.05", "F 9.47 0.14 13.92", "F 1.54 4.47 13.81", "F 7.90 9.03 13.62", "F 3.49 3.13 12.93", "F 10.23 8.97 12.64", "H 5.40 4.77 12.05", "H 3.51 10.03 12.01", "H 6.69 7.02 11.52", "H 9.65 3.93 11.50", "H 9.40 6.67 10.95", "H 4.93 2.22 10.57"], "others": ["Si 2.93 4.60 13.07", "Si 8.99 9.92 12.89", "H 7.68 5.14 12.72", "H 6.87 2.90 12.35", "H 0.38 2.34 12.32", "H 5.05 8.58 12.30", "H 1.80 0.84 11.93", "Si 6.80 4.30 11.89", "H 7.06 0.95 11.66", "H 1.48 6.65 11.43", "Si 2.69 10.86 11.10", "Si 5.63 7.98 11.08", "Si 10.66 2.91 11.08", "Si 2.50 5.63 11.02", "Si 8.06 0.05 11.01", "H 0.47 8.63 10.48", "Si 4.11 6.78 9.76", "Si 4.06 1.33 9.74", "Si 9.53 1.37 9.74", "Si 1.32 4.07 9.72", "Si 1.38 9.51 9.70", "Si 6.79 9.47 9.69", "Si 7.32 4.58 9.61", "Si 9.03 6.30 9.55", "Si 2.72 2.72 8.39", "Si 5.49 5.45 8.38", "Si 2.75 8.14 8.37", "Si 5.43 10.87 8.37", "Si 8.19 2.76 8.37", "Si 0.01 0.00 8.37", "Si 8.13 8.11 8.34", "Si 10.83 5.40 8.33"]}, "run_times": ["r²SCAN+rVV10 relaxation of the starting surface in our DFT code, with other functionals' single points (80 atoms): 309 s on 16 vCPUs (AMD EPYC).", "r²SCAN+rVV10 relaxations of a gas in our DFT code, with other functionals' single points, 5 runs (2 to 5 atoms): 69 to 1,851 s each on 8 vCPUs (AMD EPYC).", "relaxations with the treatment undone, on the learned potential PET-MAD-S (1.6): 23 s on 16 vCPUs (Intel Xeon 6975P-C).", "r²SCAN+rVV10 relaxations of the surfaces that products leave behind, in our DFT code, with other functionals' single points, 2 runs (78 to 87 atoms): 731 to 10,191 s each on 16 vCPUs (AMD EPYC, Intel Xeon).", "HSE06 single points in our DFT code, from r²SCAN+rVV10's states (80 atoms): 49 s on one H200.", "a look for atoms to remove, on the learned potential PET-MAD-S (1.6), 2 runs: 27 to 56 s each on 16 vCPUs (AMD EPYC, Intel Xeon).", "basin hopping on the learned potentials PET-MAD-XS and PET-MAD-S (1.6), 3 runs (92 atoms): 2,395 to 2,856 s each on 16 vCPUs (AMD EPYC, Intel Xeon).", "random changes to structures, with no calculation, 2 runs: 5 to 9 s each on 4 vCPUs (AMD EPYC, Intel Xeon).", "relaxations with a learned potential, and not DFT, 5 runs (92 atoms): 1 to 26 s each on one shared H100.", "r²SCAN+rVV10 relaxations of a coverage's candidates in our DFT code, with other functionals' single points, 2 runs (92 atoms): 323 to 2,123 s each on 16 vCPUs (AMD EPYC).", "HSE06 single points in our DFT code, from r²SCAN+rVV10's states (92 atoms): 87 s on one H100."]}